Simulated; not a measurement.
{"formula": "Ca6Au2N", "space_group": "P2_1/c", "property": "Bader charges", "method": {"name": "r²SCAN, with Bader's analysis of the density", "program": "our DFT code", "known_error": "In our tests on over 100 crystals, our DFT code's and VASP's mean charges of an element differed by 0.01 e in the median, and by about 0.3 e at most, in perchlorates, where our DFT code's match a calculation with all the electrons."}, "notes": ["A Bader charge is not an oxidation state: in a salt it's usually smaller, and in an alloy it also counts how the atoms share the space.", "Our own script averages the atoms' charges, and gives any maximum of the density on a bond between two like atoms of a non-metal or metalloid to those atoms.", "Electrons between the atoms, as in an electride, count as an atom's unless the density has a maximum there.", "The values leave out spin–orbit coupling."], "values": {"mean_charges_e": {"Ca": 1.27, "Au": -2.77, "N": -2.09}, "mean_basin_volumes_Å3": {"Ca": 17.7, "Au": 59.7, "N": 20.8}}, "structure": {"cell": {"a": 6.834, "b": 7.475, "c": 11.664, "beta": 124.29}, "sites": [["Ca", "4e", 0.1279, 0.0295, 0.2366], ["Ca", "4e", 0.2118, 0.7134, 0.0544], ["Ca", "4e", 0.3462, 0.1647, 0.0513], ["Au", "4e", 0.2839, 0.0941, 0.7512], ["N", "2a", 0, 0, 0]], "relaxed_in": "r²SCAN", "starting_structure": "a calculated one from the Alexandria database"}, "ground_state": {"method": "r²SCAN", "program": "our DFT code", "energy_above_hull_meV_per_atom": 0, "magnetic_order": "none"}, "run_times": {"this_property": ["Our DFT code, r²SCAN single point with Bader charges (18 atoms, 200 k-points): 26 s on 16 vCPUs (AMD EPYC)."]}}